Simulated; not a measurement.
{"formula": "K3Dy2HoSe6", "space_group": "C2/m", "property": "relaxed structure and formation energy", "method": {"name": "r²SCAN+rVV10", "program": "our DFT code"}, "notes": ["A learned potential took the relaxation's first steps, and DFT finished it. No distortion of lower symmetry was looked for, except any that an order of spins or orbitals brings, so the crystal may be unstable against one.", "The hull is built from a list of measured and predicted phases of these elements, in the same method. Most of those were relaxed by a learned potential and then loosely by DFT, which in a few left the potential's cell as it was.", "A label such as K1 counts that element's sites, in the structure's order.", "The formation energy is relative to bcc K, hcp Dy (taken without spin, though weak 5d moments would lower that metal by about 20 meV per atom in r²SCAN with 4f frozen), hcp Ho (taken without spin, though weak 5d moments would lower that metal by about 20 meV per atom in r²SCAN with 4f frozen) and trigonal Se.", "Our list of phases has no other structure of this formula, so none was compared.", "Dy and Ho are calculated as trivalent, with their 4f electrons held in the core, so those moments and levels are left out. Their PAW files are pslibrary's, regenerated with an added f projector that was set by agreement with VASP.", "Holding 4f in the core leaves false steps in formation energy from one lanthanide to the next. The energy above the hull mostly cancels these steps. A frozen 4f shell overstates the lanthanides' contraction. In our r²SCAN tests against measured cells, insulators' volumes were typically 2% too large with Pr or Nd and 1 to 2% too small with Dy to Tm, against 0.5% too large with Y, La or Lu.", "The gap in r²SCAN+rVV10 is usually too narrow, but the 4f levels that are left out, above all Pr's and Tb's, can really lie inside a wide gap, and make the real one narrower still."], "values": {"formation_energy_eV_per_atom": -2.058, "energy_above_hull_meV_per_atom": 0, "band_gap_eV": 2.24, "gap_is_direct": false, "least_direct_gap_eV": 2.75, "density_g_per_cm3": 5.29, "volume_Å3_per_atom": 28.28, "magnetic_order_without_4f_moments": "none", "dimensions_of_bonding": 3, "is_polar": false, "nearest_neighbours_Å": {"Ho–Se": 2.86, "Dy–Se": 2.87, "K–Se": 3.26}, "neighbours": {"K1": "6 Se (4 at 3.26 and 2 at 3.27 Å) [KSe₆ octahedron, angles 79 to 101°]", "K2": "6 Se (4 at 3.26 and 2 at 3.27 Å) [KSe₆ octahedron, angles 79 to 101°]", "Dy": "6 Se at 2.87 Å [DySe₆ octahedron, angles 87 to 93°]", "Ho": "6 Se at 2.86 Å [HoSe₆ octahedron]", "Se1": "1 Ho at 2.86 Å, 2 Dy at 2.87 Å and 3 K (2 at 3.26 and 1 at 3.27 Å)", "Se2": "1 Ho at 2.86 Å, 2 Dy at 2.87 Å and 3 K (2 at 3.26 and 1 at 3.27 Å)"}, "lowest_mixture_of_other_formulas": [{"formula": "KDySe2", "space_group": "R-3m", "share_of_atoms": 0.667, "formation_energy_eV_per_atom": -2.059, "structure_is_by_analogy": true}, {"formula": "KHoSe2", "space_group": "R-3m", "share_of_atoms": 0.333, "formation_energy_eV_per_atom": -2.055, "structure_is_by_analogy": true}], "energy_above_that_mixture_meV_per_atom": 0}, "structure": {"cell": {"a": 7.205, "b": 12.477, "c": 7.924, "beta": 107.65}, "sites": [["K", "2a", 0, 0, 0], ["K", "4g", 0, 0.3331, 0], ["Dy", "4h", 0, 0.1666, 0.5], ["Ho", "2d", 0, 0.5, 0.5], ["Se", "4i", 0.2369, 0, 0.7073], ["Se", "8j", 0.2352, 0.3339, 0.7072]], "relaxed_in": "r²SCAN+rVV10", "before_relaxation": {"source": "a calculated one from the Alexandria database", "space_group": "C2/m", "cell": {"a": 7.287, "b": 12.622, "c": 8.058, "beta": 107.54}, "sites": [["K", "2a", 0, 0, 0], ["K", "4g", 0, 0.3332, 0], ["Dy", "4h", 0, 0.1666, 0.5], ["Ho", "2d", 0, 0.5, 0.5], ["Se", "4i", 0.2359, 0, 0.7048], ["Se", "8j", 0.2344, 0.3338, 0.7047]]}}, "notes_on_the_results": {"notes": ["Through its 6 Se, Dy shares edges with 3 Dy and 3 Ho. Through its 6 Se, Ho shares edges with 6 Dy. That count leaves out K.", "No moments survive from a start with parallel spins.", "The band gap is indirect, from Γ to the zone-boundary point k = (0, 1, 0). The least direct gap lies at a point near k = (0, 0.85, 0). Here k is in the reciprocal axes of the conventional cell."], "on_the_method": {"known_error": "On compounds with a large volume per atom in our tests, it missed measured formation enthalpies by 0.06 eV per atom and volumes by 1.7% on average. Its competing phases and elements may have used any of our builds. Put on one zero, their energies agreed within 0.13 meV per atom in nine of ten, but about one magnetic run in fifty ended in another state."}}, "run_times": {"relaxation_and_ground_state": ["The learned potential PET-OMat, first guess at the structure, which DFT may not use (12 atoms): 9 s on 4 vCPUs (AMD EPYC).", "Our DFT code, r²SCAN+rVV10 single point (12 atoms, 30 k-points, spin-polarised): 46 s on 4 vCPUs (Intel Xeon).", "Our DFT code, r²SCAN+rVV10 single point (12 atoms, 5×5×5 k-mesh): 18 s on 16 vCPUs (Intel Xeon).", "Our DFT code, r²SCAN+rVV10 relaxation (12 atoms, 30 k-points, 5 steps): 14 s on 16 vCPUs (Intel Xeon).", "Our DFT code, r²SCAN+rVV10 single point with band energies, 3 runs (12 atoms, 30 k-points): from 7 s (bands at 38 k-points) to 11 s (bands at 47 k-points) on 16 vCPUs, summing to 27 s.", "Together these used 19 vCPU-minutes."]}}